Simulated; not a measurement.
{"formula": "Ba3Mo2O9", "space_group": "R-3c", "property": "infrared spectrum", "method": {"name": "r²SCAN, from the harmonic vibrations at Γ and the Born charges", "program": "dft", "known_error": "In our tests of r²SCAN on 200 measured infrared and Raman lines of 41 crystals, half of the frequencies were within 1.6% and nine in ten within 7%, soft ones worst, but no intensity was compared with a measurement."}, "notes": ["By symmetry, the optical modes are 6A1g + 14Eg, seen in Raman spectra alone; 7A2u + 13Eu, seen in infrared spectra alone; and 6A1u + 8A2g, seen in neither.", "The lines are at their harmonic, transverse frequencies. Stability away from Γ wasn't calculated. Intensities are areas, averaged over directions and for a mole of the formula as it's written. A relative one has the largest as 100, and is null where symmetry forbids the line. Brackets give the direction of the field that is absorbed. Only the main shares of the kinetic energy are given. A line with no motion named may still stretch bonds.", "The remaining notes are on the crystal's structure and ground state.", "In a wide-gap oxide of Ti, V, Nb, Ta, Mo or W, the gap in r²SCAN is typically 0 to 15% below the measured edge of absorption, by our tests."], "structure": {"cell": {"a": 10.131, "c": 13.934}, "sites": [["Ba", "18e", 0.327, 0, 0.25], ["Mo", "12c", 0, 0, 0.1441], ["O", "18e", 0.8537, 0, 0.25], ["O", "36f", 0.0004, 0.161, 0.4102]], "relaxed_in": "r²SCAN", "starting_structure": "a calculated one from the Alexandria database"}, "values": {"infrared_active_lines": 20, "strongest_line_cm-1": 749, "its_intensity_km_per_mol": 3623, "total_intensity_km_per_mol": 10745, "highest_polar_longitudinal_frequency_cm-1": 843, "lines": [{"frequency_cm-1": 53, "symmetry": "Eu (⊥ c)", "relative_intensity": 0, "raman_active": false, "kinetic_energy": "Ba 50%, Mo 32%, O 18%"}, {"frequency_cm-1": 56, "symmetry": "Eg", "relative_intensity": null, "raman_active": true, "kinetic_energy": "Ba 60%, Mo 32%"}, {"frequency_cm-1": 64, "symmetry": "Eg", "relative_intensity": null, "raman_active": true, "kinetic_energy": "Ba 88%"}, {"frequency_cm-1": 71, "symmetry": "A2g", "relative_intensity": null, "raman_active": false, "kinetic_energy": "Ba 67%, O 17%, Mo 16%"}, {"frequency_cm-1": 73, "symmetry": "A2u (∥ c)", "relative_intensity": 2, "raman_active": false, "kinetic_energy": "Ba 64%, Mo 26%"}, {"frequency_cm-1": 74, "symmetry": "Eu (⊥ c)", "relative_intensity": 0, "raman_active": false, "kinetic_energy": "Ba 91%"}, {"frequency_cm-1": 75, "symmetry": "A2g", "relative_intensity": null, "raman_active": false, "kinetic_energy": "O 90%", "motion": "turns Mo₂O₉ groups"}, {"frequency_cm-1": 90, "symmetry": "A1g", "relative_intensity": null, "raman_active": true, "kinetic_energy": "Ba 99%"}, {"frequency_cm-1": 93, "symmetry": "A2u (∥ c)", "relative_intensity": 4, "raman_active": false, "kinetic_energy": "Ba 79%"}, {"frequency_cm-1": 107, "symmetry": "Eg", "relative_intensity": null, "raman_active": true, "kinetic_energy": "Ba 75%, Mo 15%"}, {"frequency_cm-1": 108, "symmetry": "A2g", "relative_intensity": null, "raman_active": false, "kinetic_energy": "Ba 89%"}, {"frequency_cm-1": 112, "symmetry": "Eg", "relative_intensity": null, "raman_active": true, "kinetic_energy": "Ba 38%, Mo 38%, O 24%"}, {"frequency_cm-1": 117, "symmetry": "A2g", "relative_intensity": null, "raman_active": false, "kinetic_energy": "Mo 42%, Ba 34%, O 24%", "motion": "shifts Mo₂O₉ groups"}, {"frequency_cm-1": 121, "symmetry": "Eu (⊥ c)", "relative_intensity": 35, "raman_active": false, "kinetic_energy": "Ba 44%, O 32%, Mo 24%"}, {"frequency_cm-1": 123, "symmetry": "Eu (⊥ c)", "relative_intensity": 3, "raman_active": false, "kinetic_energy": "Ba 50%, O 37%"}, {"frequency_cm-1": 127, "symmetry": "A1u", "relative_intensity": null, "raman_active": false, "kinetic_energy": "Ba 98%"}, {"frequency_cm-1": 143, "symmetry": "Eg", "relative_intensity": null, "raman_active": true, "kinetic_energy": "Mo 37%, Ba 34%, O 29%"}, {"frequency_cm-1": 144, "symmetry": "Eu (⊥ c)", "relative_intensity": 0, "raman_active": false, "kinetic_energy": "O 63%, Mo 29%", "motion": "turns Mo₂O₉ groups"}, {"frequency_cm-1": 158, "symmetry": "A2u (∥ c)", "relative_intensity": 0, "raman_active": false, "kinetic_energy": "O 99%", "motion": "turns Mo₂O₉ groups"}, {"frequency_cm-1": 171, "symmetry": "Eg", "relative_intensity": null, "raman_active": true, "kinetic_energy": "O 90%", "motion": "turns Mo₂O₉ groups"}, {"frequency_cm-1": 187, "symmetry": "A1g", "relative_intensity": null, "raman_active": true, "kinetic_energy": "O 100%", "motion": "bends Mo₂O₉ groups"}, {"frequency_cm-1": 218, "symmetry": "A1u", "relative_intensity": null, "raman_active": false, "kinetic_energy": "O 98%", "motion": "bends Mo₂O₉ groups"}, {"frequency_cm-1": 221, "symmetry": "A2u (∥ c)", "relative_intensity": 0, "raman_active": false, "kinetic_energy": "O 100%", "motion": "bends Mo₂O₉ groups"}, {"frequency_cm-1": 228, "symmetry": "Eg", "relative_intensity": null, "raman_active": true, "kinetic_energy": "O 97%", "motion": "bends Mo₂O₉ groups"}, {"frequency_cm-1": 249, "symmetry": "Eu (⊥ c)", "relative_intensity": 1, "raman_active": false, "kinetic_energy": "O 99%", "motion": "bends Mo₂O₉ groups"}, {"frequency_cm-1": 250, "symmetry": "A1u", "relative_intensity": null, "raman_active": false, "kinetic_energy": "Mo 57%, O 43%", "motion": "bends Mo₂O₉ groups"}, {"frequency_cm-1": 252, "symmetry": "A2g", "relative_intensity": null, "raman_active": false, "kinetic_energy": "O 100%", "motion": "bends Mo₂O₉ groups"}, {"frequency_cm-1": 270, "symmetry": "A1g", "relative_intensity": null, "raman_active": true, "kinetic_energy": "Mo 68%, O 31%", "motion": "bends Mo₂O₉ groups"}, {"frequency_cm-1": 306, "symmetry": "Eg", "relative_intensity": null, "raman_active": true, "kinetic_energy": "O 99%", "motion": "bends Mo₂O₉ groups"}, {"frequency_cm-1": 315, "symmetry": "Eg", "relative_intensity": null, "raman_active": true, "kinetic_energy": "O 94%", "motion": "bends Mo₂O₉ groups"}, {"frequency_cm-1": 324, "symmetry": "Eu (⊥ c)", "relative_intensity": 0, "raman_active": false, "kinetic_energy": "O 96%", "motion": "bends Mo₂O₉ groups"}, {"frequency_cm-1": 326, "symmetry": "A2u (∥ c)", "relative_intensity": 25, "raman_active": false, "kinetic_energy": "O 77%, Mo 23%", "motion": "bends Mo₂O₉ groups"}, {"frequency_cm-1": 336, "symmetry": "Eu (⊥ c)", "relative_intensity": 8, "raman_active": false, "kinetic_energy": "O 89%", "motion": "bends Mo₂O₉ groups"}, {"frequency_cm-1": 352, "symmetry": "A1u", "relative_intensity": null, "raman_active": false, "kinetic_energy": "O 67%, Mo 33%", "motion": "bends Mo₂O₉ groups"}, {"frequency_cm-1": 377, "symmetry": "Eu (⊥ c)", "relative_intensity": 36, "raman_active": false, "kinetic_energy": "O 83%, Mo 17%", "motion": "stretches Mo–O"}, {"frequency_cm-1": 383, "symmetry": "A1g", "relative_intensity": null, "raman_active": true, "kinetic_energy": "O 81%, Mo 19%", "motion": "bends Mo₂O₉ groups"}, {"frequency_cm-1": 387, "symmetry": "A2g", "relative_intensity": null, "raman_active": false, "kinetic_energy": "O 89%", "motion": "bends Mo₂O₉ groups"}, {"frequency_cm-1": 404, "symmetry": "Eg", "relative_intensity": null, "raman_active": true, "kinetic_energy": "O 85%"}, {"frequency_cm-1": 467, "symmetry": "Eg", "relative_intensity": null, "raman_active": true, "kinetic_energy": "O 100%", "motion": "bends Mo₂O₉ groups"}, {"frequency_cm-1": 472, "symmetry": "Eu (⊥ c)", "relative_intensity": 0, "raman_active": false, "kinetic_energy": "O 99%", "motion": "bends Mo₂O₉ groups"}, {"frequency_cm-1": 478, "symmetry": "Eu (⊥ c)", "relative_intensity": 0, "raman_active": false, "kinetic_energy": "O 99%", "motion": "stretches Mo–O antisymmetrically"}, {"frequency_cm-1": 487, "symmetry": "Eg", "relative_intensity": null, "raman_active": true, "kinetic_energy": "O 99%", "motion": "stretches Mo–O antisymmetrically"}, {"frequency_cm-1": 503, "symmetry": "A2u (∥ c)", "relative_intensity": 53, "raman_active": false, "kinetic_energy": "O 87%", "motion": "stretches Mo–O"}, {"frequency_cm-1": 527, "symmetry": "A2g", "relative_intensity": null, "raman_active": false, "kinetic_energy": "O 81%, Mo 19%", "motion": "stretches Mo–O"}, {"frequency_cm-1": 550, "symmetry": "A1g", "relative_intensity": null, "raman_active": true, "kinetic_energy": "O 92%", "motion": "stretches Mo–O symmetrically"}, {"frequency_cm-1": 562, "symmetry": "A1u", "relative_intensity": null, "raman_active": false, "kinetic_energy": "O 95%", "motion": "stretches Mo–O symmetrically"}, {"frequency_cm-1": 734, "symmetry": "Eg", "relative_intensity": null, "raman_active": true, "kinetic_energy": "O 82%, Mo 18%", "motion": "stretches Mo–O antisymmetrically"}, {"frequency_cm-1": 749, "symmetry": "Eu (⊥ c)", "relative_intensity": 100, "raman_active": false, "kinetic_energy": "O 80%, Mo 20%", "motion": "stretches Mo–O antisymmetrically"}, {"frequency_cm-1": 772, "symmetry": "Eg", "relative_intensity": null, "raman_active": true, "kinetic_energy": "O 81%, Mo 18%", "motion": "stretches Mo–O antisymmetrically"}, {"frequency_cm-1": 783, "symmetry": "Eu (⊥ c)", "relative_intensity": 13, "raman_active": false, "kinetic_energy": "O 84%, Mo 16%", "motion": "stretches Mo–O antisymmetrically"}, {"frequency_cm-1": 799, "symmetry": "A2u (∥ c)", "relative_intensity": 15, "raman_active": false, "kinetic_energy": "O 99%", "motion": "stretches Mo–O symmetrically"}, {"frequency_cm-1": 803, "symmetry": "A2g", "relative_intensity": null, "raman_active": false, "kinetic_energy": "O 98%", "motion": "stretches Mo–O symmetrically"}, {"frequency_cm-1": 837, "symmetry": "A1g", "relative_intensity": null, "raman_active": true, "kinetic_energy": "O 96%", "motion": "stretches Mo–O symmetrically"}, {"frequency_cm-1": 844, "symmetry": "A1u", "relative_intensity": null, "raman_active": false, "kinetic_energy": "O 95%", "motion": "stretches Mo–O symmetrically"}]}, "ground_state": {"method": "r²SCAN", "program": "dft", "energy_above_hull_meV_per_atom": 8, "magnetic_order": "none"}, "notes_on_the_results": {"notes": ["The Born charges, as means over directions and each element's atoms, are 2.95 for Ba, 5.00 for Mo and −2.10 for O."]}, "run_times": {"this_property": ["r²SCAN DFPT Γ-point phonons, permittivity and Born charges with their ground state (28 atoms, 3×3×3 k-mesh, 3×3×3 k-mesh for the density and further k-points of its own for the field's response): 59 s on 16 vCPUs (AMD EPYC)."]}}